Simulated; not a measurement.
{"formula": "Hf4Co4Ge7", "space_group": "I4/mmm", "property": "orbital make-up of the electronic states", "method": {"name": "r²SCAN, with Löwdin's projections of the states", "program": "our DFT code", "known_error": "In our tests on 61 crystals, our DFT code and VASP agreed within 0.05 eV on a centre and 1 point on a share nine times in ten, but another choice of orbitals often changes a share by 10 to 60% of itself, and typically moves a centre by 0.1 eV, or by 0.3 for an early metal's d and 0.7 for a metal's p."}, "notes": ["Our DFT code projects the states on free atoms' orbitals, made orthogonal by Löwdin's method, and our own script averages over energy, so counts and shares are approximate.", "A shell's centre is the mean energy of the middle 80% of its filled states, over all its element's atoms, and its marks are the means around their 10% and 90% points. Its count includes its share of the bonds, so a formally empty shell has one too.", "Energies are from the Fermi level, and states are counted down to −12 eV, or −17 for Hf 5d, Ge 4s and Ge 4p. A shell may have gaps between its marks, so its centre is a mean and needn't be a level. Weight in a distant band can pull a mark far out, and the centre too.", "Densities of states are of both spins, and are converged to about 5%, except beside narrow peaks and in dips. Those at the Fermi level are averaged over about 0.1 eV, so beside a steep edge they take in its tail.", "The rest of the states lies in shells that aren't named, such as most elements' outer s, or in no orbital, as between the atoms. Most metals' empty p shells aren't projected on, so their neighbours' counts and shares take in part of that weight.", "These states are calculated without spin–orbit coupling, which would split Hf 5d.", "The remaining notes are on the crystal's structure and ground state.", "r²SCAN puts the magnetic metals Cr, Fe and Co too low in energy beside many of their compounds, so one that has been made can seem unstable, most of all where that element is among its competing phases."], "structure": {"cell": {"a": 13.092, "c": 5.165}, "sites": [["Hf", "8h", 0.3611, 0.3611, 0], ["Hf", "8i", 0.1957, 0, 0], ["Co", "16k", 0.1485, 0.6485, 0.25], ["Ge", "4e", 0, 0, 0.2507], ["Ge", "8h", 0.2073, 0.2073, 0], ["Ge", "8i", 0.406, 0, 0], ["Ge", "8j", 0.2078, 0.5, 0]], "relaxed_in": "r²SCAN", "starting_structure": "a calculated one from the Materials Project"}, "values": {"filled_shells": {"Hf 5d": {"electrons_per_atom": 3.2, "centre_eV": -2.96, "lower_mark_eV": -7.9, "upper_mark_eV": -0.6}, "Co 3d": {"electrons_per_atom": 8.0, "centre_eV": -1.94, "lower_mark_eV": -4.0, "upper_mark_eV": -0.6}, "Ge 4s": {"electrons_per_atom": 1.3, "centre_eV": -9.52, "lower_mark_eV": -12.0, "upper_mark_eV": -4.9}, "Ge 4p": {"electrons_per_atom": 2.9, "centre_eV": -4.12, "lower_mark_eV": -8.2, "upper_mark_eV": -1.6}}, "states_at_the_fermi_level_per_eV_per_atom": 0.46, "mean_states_per_eV_per_atom_in_ranges_from_the_fermi_level": {"−1.5 to 0 eV": 0.77, "−0.3 to 0 eV": 0.45, "0 to 0.3 eV": 0.45, "0 to 1.5 eV": 0.48}, "shares_at_the_fermi_level_percent": {"Co 3d": 48, "Hf 5d": 32, "Ge 4p": 14, "Ge 4s": 2, "the rest": 3}, "states_at_the_fermi_level_per_eV_per_atom_of_its_element": {"Hf 5d": 0.56, "Co 3d": 0.83, "Ge 4s": 0.018, "Ge 4p": 0.14}}, "ground_state": {"method": "r²SCAN", "program": "our DFT code", "energy_above_hull_meV_per_atom": 16, "magnetic_order": "none"}, "notes_on_the_results": {"notes": ["Within 1.5 eV of the Fermi level the density of states, per eV and atom and averaged over about 0.1 eV, is highest (1.21) at −0.95 eV. Within 1.5 eV of the Fermi level it is lowest (0.31) at +0.90 eV."]}, "run_times": {"this_property": ["Our DFT code, r²SCAN single point with density of states (30 atoms, 8×8×8 k-mesh, 14×14×14 k-mesh for the density of states): 9.3 min on 16 vCPUs (AMD EPYC)."]}}